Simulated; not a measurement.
{"formula": "Sc7Ru2Se2", "space_group": "Imm2", "property": "magnetic moments under pressure", "method": {"name": "r²SCAN, from cells of slightly less and more volume with the shape and atoms relaxed, at 0 K", "program": "dft", "known_error": "In our tests of r²SCAN on three strongly magnetic metals, the net moment's fall with pressure was within 12% of the measured one in two of them, but three times too small in YFe₂, and in 29 crystals whose d ln m/d ln V was 1 or more, another meta-GGA found no magnetic order in half, and typically differed by a factor of two in the rest."}, "caution": "The crystal's structure or ground state is in some doubt; see the notes after the results.", "structure": {"cell": {"a": 3.678, "b": 14.144, "c": 8.525}, "sites": [["Sc", "2a", 0, 0, 0], ["Sc", "4d", 0, 0.1257, 0.4147], ["Sc", "4d", 0, 0.3173, 0.6313], ["Sc", "4d", 0, 0.3584, 0.2571], ["Ru", "4d", 0, 0.2367, 0.937], ["Se", "2a", 0, 0, 0.6622], ["Se", "2b", 0, 0.5, 0.7566]], "relaxed_in": "r²SCAN", "starting_structure": "a guess, made by putting other elements into another crystal's structure, and relaxing or resizing it with learned potentials"}, "values": {"log_moment_slope_with_log_volume": null, "hydrostatic_bulk_modulus_GPa": 88.0}, "ground_state": {"method": "r²SCAN", "program": "dft", "energy_above_hull_meV_per_atom": 14, "magnetic_order": "ferromagnetic", "kind_of_order_is_decided_in_this_method": false}, "notes_on_the_results": {"notes": ["With 2% less and more volume (steps of 0.02 in ln V), and the shape and atoms relaxed, in the same magnetic order, the pressure changes by +1.84 and −1.68 GPa, which is a bulk modulus of 88.0 GPa. Each 1% of volume changes a by 0.29%, b by 0.30% and c by 0.41%.", "The moments are too weak for a slope, at 0.050 μB per atom. From the squeezed cell to the stretched one, the integral of the spin density's size is 0.046, 0.050 and 0.054 μB per atom.", "The remaining notes are on the crystal's structure and ground state.", "The magnetic order is undecided, since no order with opposed spins was tried. DFT often gives a metal weak moments that the real one lacks, so this one's may not be real."]}, "run_times": {"this_property": ["r²SCAN relaxation in a fixed cell, 6 runs (11 atoms, 432 k-points, spin-polarised): from 47 s (2 steps) to 2.4 min (3 steps) on 16 vCPUs, summing to 10 min."]}}